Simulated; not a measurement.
{"title": "On β-ZrF₄(100), one Zr atom takes 3 OiPr in exchange for the surface's halide", "sort": "ligand exchange", "process": "A model of a step in thermal atomic layer etching. Materials and reagents are varied systematically, so this pair needn't be a known or workable etch.", "surface": "β-ZrF₄(100). The reacting atom is one of the top Zr atoms, chosen for its low coordination. It starts with 6 F as neighbours, of which 1 F is terminal.", "notation": "Each energy is that of its equation's right side less the left, so it's negative where energy is released. What isn't in square brackets is a gas. OiPr is isopropoxide.", "series": [{"series": "On fluorides and fluorinated surfaces, a metal atom takes 3 OiPr in exchange for the surface's halide", "what_changes": "the surface", "here": "β-ZrF₄(100)"}, {"series": "On β-ZrF₄(100), one Zr atom takes 3 of an anionic ligand in exchange for the surface's halide", "what_changes": "the ligand", "here": "OiPr"}, {"series": "On β-ZrF₄(100), one Zr atom takes one OiPr after another", "what_changes": "their number", "here": 3}], "method": {"slab": "The slab was cut from the crystal, at r²SCAN+rVV10's lattice, as a stoichiometric and nonpolar one whose ending the learned potential PET-MAD chose. Both its sides were relaxed in r²SCAN+rVV10 before its lowest atoms were held. For this record DFT relaxed all but the 54 held atoms of the slab's 160 (Zr₃₂F₁₂₈), in a periodic cell of 12.59 by 12.59 Å at 75° (1.54 nm²) that is 32.5 Å high.", "dft": "Plane-wave PAW DFT in our DFT code, with a cutoff of 570 eV (around which the plane waves fade out), the Γ point alone, Gaussian smearing of 0.02 eV and a dipole correction. Each gas is one molecule in a box, at the same cutoff. Structures were converged on r²SCAN+rVV10's own forces, to 0.03 eV/Å unless a doubt says otherwise, by our optimiser, in which a learned potential only chooses the next point. Each energy is then a single point with a search for lower electronic states, magnetic ones included. The values in HSE06-D3(BJ), rev-vdW-DF2, RPBE and ωB97M-V are such single points on r²SCAN+rVV10's structures, and not those methods' own minima or saddles. RPBE has no dispersion term, so can put a state that dispersion binds, as it does a large adsorbed molecule, far too high.", "search": "Each changed surface was searched with the potential PET-MAD-S 1.6, learned from r²SCAN without spin, with D3(BJ) added, in 432 to 480 relaxations from random starts, short hot dynamics, ligands placed anew and hops of anions. Only forms in which every ligand is whole and bonded to the reacting atom, and no other metal atom has moved by over 1.6 Å, were counted. Those counts include a deeper search, from new starts and with more moves of anions, for the surface with 2 OiPr on its Zr atom and 2 F fewer, the surface with 3 OiPr on its Zr atom and 3 F fewer and the surface without its Zr atom and 4 F. The vacancy was also searched without the limit on moves, which gained 0.1 eV at most. Molecules' shapes and spins were searched with the learned potential OrbMol-v2. DFT relaxed the lowest one or few of each, and its own lowest is given. A lower form may exist.", "crystal": "The bulk crystal is ZrF₄ in the space group C2/c, relaxed in r²SCAN+rVV10, with a 3×3×4 mesh of k-points."}, "known_errors": ["This sort missed our check against the temperatures at which chlorosilanes and TiCl₄ begin to etch fluoride powders, which tests only an order. Over 17 cases, the energy of an atom's whole removal from one flat face in r²SCAN+rVV10 put 28 of 38 like pairs (74%) in the measured order, where the mark was 75% and chance gives 50%. Those cases rest on seven slabs, and no other ligand or sort of surface was tested.", "A search with twice the effort and another seed led DFT to a form of one of the changed surfaces over 0.1 eV lower in 11 of 46 repeated cases (by up to 1.33 eV). Those repeats were made without any deeper search. On halides, slabs with 1.5 to 2.1 times the atoms changed 12 cases' energies by 0.076 eV on average (2.1% of their mean size), and by at most 0.22. VASP, on the same structures and where it found the same total moments, changed 26 cases' energies by 0.035 eV on average (1.3% of their mean size), and by at most 0.18. A finer k-mesh changed 24 cases' energies by 0.007 eV on average (0.2% of their mean size), and by at most 0.08.", "With two or more ligands on the atom, one search alone can miss a far lower form. ", "Molecules and crystals passed our check of the changes between like cases, against measured or tabulated enthalpies, which include the vibrations that these energies lack. r²SCAN+rVV10's mean errors, with their shares of the enthalpies' mean size, were 0.17 eV (5%) for 19 sublimations of halides, 0.10 eV (9%) for 13 gaseous dimers and adducts, 0.31 eV (33%) for 9 gas reactions that each exchange two to four F for Cl (half of it from InF₃ alone) and 0.33 eV (35%) for 4 reactions that form gaseous acetylacetonates. In the first two groups its values mostly lie above the enthalpies. On r²SCAN+rVV10's structures the four shares were 4, 8, 50 and 52% in HSE06-D3(BJ); 11, 10, 39 and 46% in rev-vdW-DF2; 43, 42, 41 and 53% in RPBE; 4, 5, 35 and 24% in ωB97M-V.", "Energies are electronic ones, extrapolated to no smearing, with no zero-point, thermal or entropy terms and no spin–orbit coupling. They hold for this slab and coverage, and the slab's size wasn't varied for this case.", "These are differences between minima. No barrier was calculated, nor any decomposition of the ligands, and each gas is the one written molecule, though some would condense or form larger ones."], "values": [{"quantity": "energy to take up the last ligand from its acid", "definition": "[the surface with 2 OiPr on its Zr atom and 2 F fewer] + iPrOH → [the surface with 3 OiPr on its Zr atom and 3 F fewer] + HF", "eV": {"r²SCAN+rVV10": 0.69, "HSE06-D3(BJ)": 0.67, "rev-vdW-DF2": 0.7, "RPBE": 1.54, "ωB97M-V": 0.61}, "agreement": "The 4 methods with dispersion agree on the sign, and span 0.09 eV, or 13% of r²SCAN+rVV10's value. RPBE, without dispersion, has the same sign as r²SCAN+rVV10."}, {"quantity": "energy for the atom to leave with its ligands", "definition": "[the surface with 3 OiPr on its Zr atom and 3 F fewer] → [the surface without its Zr atom and 4 F] + ZrF(OiPr)₃", "eV": {"r²SCAN+rVV10": 4.06, "HSE06-D3(BJ)": 3.6, "rev-vdW-DF2": 3.03, "RPBE": -0.48, "ωB97M-V": 4.13}, "agreement": "The 4 methods with dispersion agree on the sign, and span 1.10 eV, or 27% of r²SCAN+rVV10's value. RPBE, without dispersion, has the opposite sign to r²SCAN+rVV10."}, {"quantity": "energy for the atom to leave as its plain halide", "definition": "[the starting surface] → [the surface without its Zr atom and 4 F] + ZrF₄", "eV": {"r²SCAN+rVV10": 3.45, "HSE06-D3(BJ)": 3.1, "rev-vdW-DF2": 2.56, "RPBE": 0.65, "ωB97M-V": 3.49}, "agreement": "The 4 methods with dispersion agree on the sign, and span 0.93 eV, or 27% of r²SCAN+rVV10's value. RPBE, without dispersion, has the same sign as r²SCAN+rVV10."}, {"quantity": "energy of the whole removal from this site", "definition": "[the starting surface] + 3 iPrOH → [the surface without its Zr atom and 4 F] + ZrF(OiPr)₃ + 3 HF", "eV": {"r²SCAN+rVV10": 4.71, "HSE06-D3(BJ)": 4.16, "rev-vdW-DF2": 3.73, "RPBE": 2.22, "ωB97M-V": 4.66}, "agreement": "The 4 methods with dispersion agree on the sign, and span 0.98 eV, or 21% of r²SCAN+rVV10's value. RPBE, without dispersion, has the same sign as r²SCAN+rVV10."}, {"quantity": "energy of the whole removal from the bulk crystal", "definition": "[one Zr atom's share of the bulk crystal] + 3 iPrOH → ZrF(OiPr)₃ + 3 HF", "eV": {"r²SCAN+rVV10": 3.86, "HSE06-D3(BJ)": 3.35, "rev-vdW-DF2": 3.06, "RPBE": 1.94, "ωB97M-V": 3.79}, "agreement": "The 4 methods with dispersion agree on the sign, and span 0.80 eV, or 21% of r²SCAN+rVV10's value. RPBE, without dispersion, has the same sign as r²SCAN+rVV10."}], "notes": ["In the search for the surface with 2 OiPr on its Zr atom and 2 F fewer, the learned potential met a form 0.13 eV below its own lowest, in which a ligand was no longer bonded to the reacting atom, and which DFT didn't calculate. That form was passed over, so the state may be metastable.", "In the search for the surface with 3 OiPr on its Zr atom and 3 F fewer, the learned potential met a form 0.64 eV below its own lowest, in which a ligand was no longer bonded to the reacting atom, and which DFT didn't calculate. That form was passed over, so the state may be metastable.", "With 3 OiPr, a ligand is mainly bonded to a neighbouring Zr atom."], "states": {"about": "All of these are r²SCAN+rVV10's, unless a key names another method. An atom's number is its place in the cell, and a bonded neighbour is any atom within about 1.3 times the sum of the covalent radii. A slab's gap and edges are those of the whole thin slab at its k-points, surface states and underside included, so they aren't the material's own. Where a molecule has no bound empty level, its LUMO is a state of its box. The dipole is the whole cell's, and is positive where its positive end is on top. Numbers differ from state to state. Positions are those of the reacting atom, its ligands and their bonded neighbours, or of the atoms around a vacancy, with the vacuum along +z.", "each": [{"state": "the starting surface", "formula": "Zr₃₂F₁₂₈", "bonded_neighbours_Å": {"Zr25": "F143 1.87, F133 2.02, F110 2.03, F119 2.04, F124 2.05, F116 2.12"}, "bonds_that_tie_it_to_the_surface_Å": {"Zr25": [2.02, 2.03, 2.04, 2.05, 2.12]}, "bader_charges_e": {"Zr25": 2.88}, "gap_eV": {"r²SCAN+rVV10": 5.56, "HSE06-D3(BJ)": 7.06}, "band_edges_from_the_vacuum_eV": {"r²SCAN+rVV10": {"highest_filled": -10.82, "lowest_empty": -5.26}, "HSE06-D3(BJ)": {"highest_filled": -11.98, "lowest_empty": -4.92}}, "dipole_e_Å": 0.01, "positions_Å": "Zr25 15.18 11.83 17.91; F110 17.09 11.22 18.23; F116 15.98 12.85 16.23; F119 13.26 11.81 17.20; F124 15.23 10.32 16.52; F133 14.82 13.74 18.44; F143 14.66 11.03 19.52"}, {"state": "the surface with 2 OiPr on its Zr atom and 2 F fewer", "formula": "Zr₃₂C₆H₁₄O₂F₁₂₆", "other_starts_relaxed_by_dft_lie_higher_by_eV": [0.02, 0.25, 0.32], "bonded_neighbours_Å": {"Zr25": "O170 1.87, O159 2.11, F119 2.06, F110 2.08, F124 2.11, F116 2.16, H163 2.31, C160 2.73"}, "bonds_that_tie_it_to_the_surface_Å": {"Zr25": [2.06, 2.08, 2.11, 2.16]}, "ligands'_bonds_to_metal_atoms_Å": ["OiPr: O159–Zr24 2.23, O159–Zr25 2.11, C160–Zr25 2.73", "OiPr: O170–Zr25 1.87"], "rise_from_its_starting_place_Å": 0.05, "bader_charges_e": {"Zr25": 2.75, "O159": -1.21, "O170": -1.16, "sum over the ligands": -1.07}, "gap_eV": {"r²SCAN+rVV10": 3.53, "HSE06-D3(BJ)": 4.65}, "dipole_e_Å": 0.86}, {"state": "the surface with 3 OiPr on its Zr atom and 3 F fewer", "formula": "Zr₃₂C₉H₂₁O₃F₁₂₅", "other_starts_relaxed_by_dft_lie_higher_by_eV": [0.01, 0.22], "bonded_neighbours_Å": {"Zr25": "O180 1.90, O158 1.93, O169 2.45, F123 2.21, F115 2.22, F142 2.25, F118 2.25"}, "bonds_that_tie_it_to_the_surface_Å": {"Zr25": [2.21, 2.22, 2.25, 2.25]}, "ligands'_bonds_to_metal_atoms_Å": ["OiPr: O158–Zr25 1.93", "OiPr: O169–Zr21 2.03, O169–Zr25 2.45", "OiPr: O180–Zr25 1.90"], "rise_from_its_starting_place_Å": 0.19, "bader_charges_e": {"Zr25": 2.72, "O158": -1.17, "O169": -1.21, "O180": -1.17, "sum over the ligands": -1.67}, "gap_eV": {"r²SCAN+rVV10": 3.06, "HSE06-D3(BJ)": 4.19}, "band_edges_from_the_vacuum_eV": {"r²SCAN+rVV10": {"highest_filled": -7.07, "lowest_empty": -4.0}, "HSE06-D3(BJ)": {"highest_filled": -7.85, "lowest_empty": -3.66}}, "dipole_e_Å": 1.08, "positions_Å": "Zr21 18.62 9.66 17.94; Zr25 15.32 11.90 18.10; F115 15.90 12.94 16.23; F118 13.26 11.58 17.23; F123 15.39 10.37 16.51; F142 14.10 13.79 18.11; O158 16.72 13.02 18.79; C159 16.93 13.67 20.06; C160 17.61 15.00 19.85; C161 17.72 12.75 20.97; H162 15.93 13.84 20.50; H163 18.66 14.86 19.57; H164 17.10 15.58 19.08; H165 17.58 15.60 20.76; H166 18.69 12.53 20.54; H167 17.88 13.24 21.94; H168 17.19 11.82 21.15; O169 16.82 10.08 18.77; C170 16.25 9.36 19.93; C171 17.28 8.48 20.63; C172 15.05 8.57 19.47; H173 15.95 10.15 20.61; H174 18.19 9.03 20.88; H175 17.53 7.59 20.05; H176 16.84 8.14 21.56; H177 15.35 7.80 18.76; H178 14.30 9.21 19.01; H179 14.58 8.07 20.32; O180 14.42 11.64 19.75; C181 13.50 11.74 20.84; C182 12.85 13.11 20.84; C183 14.21 11.47 22.15; H184 12.73 10.98 20.67; H185 12.32 13.29 19.90; H186 13.60 13.90 20.99; H187 12.12 13.17 21.65; H188 15.02 12.18 22.31; H189 14.62 10.45 22.18; H190 13.50 11.57 22.97"}, {"state": "iPrOH", "formula": "C₃H₈O", "bonded_neighbours_Å": {"H1": "O2 0.96"}, "bader_charges_e": {"H1": 0.55, "O2": -1.11}}, {"state": "HF", "formula": "HF", "bonded_neighbours_Å": {"H1": "F2 0.92"}, "bader_charges_e": {"H1": 0.72, "F2": -0.72}}, {"state": "the surface without its Zr atom and 4 F", "formula": "Zr₃₁F₁₂₄", "other_starts_relaxed_by_dft_lie_higher_by_eV": [0.0, 0.06, 0.11, 0.2], "bonded_neighbours_Å": {"F121": "Zr27 1.91", "F129": "Zr24 1.89", "F109": "Zr21 1.89", "Zr24": "F139 1.89, F129 1.89, F114 2.02, F115 2.12, F140 2.15, F120 2.17", "Zr21": "F109 1.89, F137 1.89, F138 2.05, F110 2.08, F112 2.13, F124 2.15", "Zr23": "F144 1.86, F111 2.04, F113 2.07, F116 2.07, F132 2.08, F123 2.09", "Zr26": "F89 2.03, F69 2.04, F120 2.05, F91 2.05, F67 2.09, F131 2.10, F128 2.11", "F116": "Zr23 2.07, Zr7 2.21"}, "gap_eV": {"r²SCAN+rVV10": 5.34, "HSE06-D3(BJ)": 6.87}, "dipole_e_Å": -0.05, "positions_Å": "Zr21 18.72 9.60 18.00; Zr23 11.12 11.19 16.97; Zr24 13.94 15.61 17.89; Zr26 16.74 14.57 15.05; F109 17.22 10.01 19.06; F116 12.07 10.85 15.17; F121 15.20 10.43 16.27; F129 13.27 13.93 18.42"}, {"state": "ZrF(OiPr)₃", "formula": "ZrC₉H₂₁O₃F", "bonded_neighbours_Å": {"Zr1": "O14 1.93, O3 1.93, O25 1.93, F2 1.93"}, "bader_charges_e": {"Zr1": 2.64, "F2": -0.73, "O3": -1.25, "O14": -1.25, "O25": -1.25}, "homo_lumo_gap_eV": {"r²SCAN+rVV10": 6.2, "HSE06-D3(BJ)": 6.74}, "positions_Å": "Zr1 11.32 11.13 8.12; F2 12.28 11.30 6.44; O3 11.30 9.28 8.65; C4 11.08 8.02 9.26; C5 11.17 8.16 10.77; C6 9.74 7.47 8.81; H7 11.88 7.35 8.92; H8 11.06 7.19 11.26; H9 10.38 8.83 11.13; H10 12.14 8.59 11.06; H11 8.94 8.13 9.15; H12 9.57 6.48 9.24; H13 9.70 7.39 7.73; O14 12.20 12.18 9.47; C15 12.66 12.83 10.63; C16 13.00 11.81 11.70; C17 11.61 13.83 11.10; H18 13.57 13.38 10.35; H19 12.10 11.25 11.98; H20 13.74 11.10 11.32; H21 13.41 12.29 12.58; H22 10.70 13.30 11.38; H23 11.97 14.38 11.97; H24 11.37 14.53 10.31; O25 9.51 11.75 7.89; C26 8.17 12.14 8.03; C27 7.33 10.94 8.43; C28 8.06 13.27 9.03; H29 7.83 12.50 7.05; H30 6.27 11.20 8.49; H31 7.65 10.57 9.41; H32 7.44 10.13 7.70; H33 8.39 12.93 10.02; H34 7.03 13.63 9.12; H35 8.69 14.11 8.74"}, {"state": "ZrF₄", "formula": "ZrF₄", "bonded_neighbours_Å": {"Zr1": "F5 1.90, F3 1.90, F2 1.90, F4 1.90"}, "bader_charges_e": {"Zr1": 2.75, "F5": -0.69}}]}, "run_times": ["r²SCAN+rVV10 relaxation in our DFT code, with the learned potential PET-MAD choosing the steps, 18 runs (155 to 190 atoms): 52 to 272 s each on 16 vCPUs (AMD EPYC, Intel Xeon).", "r²SCAN+rVV10 single point in our DFT code, with a search for lower electronic states, 18 runs (155 to 190 atoms): 105 to 375 s each on 16 vCPUs (AMD EPYC, Intel Xeon).", "search for low forms with the learned potential PET-MAD and D3(BJ), 7 runs (155 to 190 atoms): 1,749 to 4,809 s each on 16 vCPUs (AMD EPYC, Intel Xeon).", "search for low forms with the learned potential PET-MAD and D3(BJ), 3 runs (155 to 160 atoms): 2,904 to 3,748 s each on 32 vCPUs (AMD EPYC).", "rev-vdW-DF2 single point in our DFT code, with a search for lower electronic states, 5 runs (155 to 190 atoms): 51 to 134 s each on 16 vCPUs (AMD EPYC, Intel Xeon).", "RPBE single point in our DFT code, with a search for lower electronic states, 5 runs (155 to 190 atoms): 42 to 527 s each on 16 vCPUs (AMD EPYC, Intel Xeon).", "HSE06-D3(BJ) single point in our DFT code, with a search for lower electronic states, 2 runs (155 to 160 atoms): 21 to 23 s each on one H200.", "ωB97M-V single point in our DFT code, with a search for lower electronic states (160 atoms): 59 s on one H200.", "HSE06-D3(BJ) single point in our DFT code, with a search for lower electronic states, 3 runs (155 to 190 atoms): 22 to 26 s each on one H100.", "ωB97M-V single point in our DFT code, with a search for lower electronic states, 4 runs (155 to 190 atoms): 62 to 79 s each on one H100.", "search for a molecule's low forms with the learned potential OrbMol-v2, 4 runs (2 to 35 atoms): 13 to 147 s each on 8 vCPUs (AMD EPYC, Intel Xeon).", "r²SCAN+rVV10 relaxation of a molecule in our DFT code, with the learned potential OrbMol-v2 choosing the steps, 4 runs (2 to 35 atoms): 12 to 147 s each on 16 vCPUs (AMD EPYC, Intel Xeon).", "r²SCAN+rVV10 single point of a molecule in our DFT code, with a search for lower electronic states, 3 runs (2 to 12 atoms): 32 to 44 s each on 8 vCPUs (AMD EPYC).", "rev-vdW-DF2 single point of a molecule in our DFT code, with a search for lower electronic states, 3 runs (2 to 12 atoms): 18 to 24 s each on 8 vCPUs (AMD EPYC).", "RPBE single point of a molecule in our DFT code, with a search for lower electronic states, 3 runs (2 to 12 atoms): 9 to 14 s each on 8 vCPUs (AMD EPYC).", "HSE06-D3(BJ) single point of a molecule in our DFT code, with a search for lower electronic states, 2 runs (2 to 12 atoms): 19 to 32 s each on 8 vCPUs (AMD EPYC).", "a run of our DFT code that needed more memory (12 atoms): 41 s on 8 vCPUs (AMD EPYC).", "ωB97M-V single point of a molecule in our DFT code, with a search for lower electronic states, 2 runs (5 to 12 atoms): 14 to 16 s each on one H200.", "ωB97M-V single point of a molecule in our DFT code, with a search for lower electronic states (2 atoms): 66 s on 8 vCPUs (AMD EPYC).", "r²SCAN+rVV10 single point of a molecule in our DFT code, with a search for lower electronic states (35 atoms): 149 s on 16 vCPUs (Intel Xeon 6975P-C).", "rev-vdW-DF2 single point of a molecule in our DFT code, with a search for lower electronic states (35 atoms): 56 s on 16 vCPUs (AMD EPYC).", "RPBE single point of a molecule in our DFT code, with a search for lower electronic states (35 atoms): 29 s on 16 vCPUs (AMD EPYC).", "HSE06-D3(BJ) single point of a molecule in our DFT code, with a search for lower electronic states (35 atoms): 125 s on 16 vCPUs (AMD EPYC).", "a run of our DFT code that needed more memory (35 atoms): 664 s on 16 vCPUs (Intel Xeon).", "ωB97M-V single point of a molecule in our DFT code, with a search for lower electronic states (35 atoms): 36 s on one H100.", "HSE06-D3(BJ) single point of a molecule in our DFT code, with a search for lower electronic states (5 atoms): 12 s on one H200.", "r²SCAN+rVV10 single point of the bulk crystal in our DFT code, with a search for lower electronic states (30 atoms): 18 s on 16 vCPUs (AMD EPYC).", "rev-vdW-DF2 single point of the bulk crystal in our DFT code, with a search for lower electronic states (30 atoms): 11 s on 16 vCPUs (AMD EPYC).", "RPBE single point of the bulk crystal in our DFT code, with a search for lower electronic states (30 atoms): 10 s on 16 vCPUs (AMD EPYC).", "HSE06-D3(BJ) single point of the bulk crystal in our DFT code, with a search for lower electronic states (30 atoms): 23 s on one H200.", "ωB97M-V single point of the bulk crystal in our DFT code, with a search for lower electronic states (30 atoms): 36 s on one H200."]}